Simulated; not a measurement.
{"formula": "CsTl2BiBr6", "space_group": "R3", "property": "electric field gradients and quadrupole couplings", "method": {"name": "r²SCAN+rVV10", "program": "dft", "known_error": "In our tests on 74 crystals, 83 quadrupole couplings of various elements lay typically 10% from the measured ones, and within 25% four times in five, though small ones can be far off."}, "notes": ["The gradients are for atoms at rest. Vzz is the tensor's principal value of largest size. A coupling is the size of eQVzz/h, for the isotope's tabulated quadrupole moment Q (Stone, IAEA, INDC(NDS)-0833, 2021, and for Bi arXiv:2503.19488). A site's number counts its element's sites in the structure's order. The gradients are calculated with harder PAW data than usual, which can change the gradients at elements other than Bi by about a tenth.", "Spin–orbit coupling is left out, which can move the gradients at and beside Tl and Bi. In our tests it moved some heavy elements' by next to nothing, and Bi's in Bi₂Se₃ by over half.", "The remaining notes are on the crystal's structure and ground state.", "Without spin–orbit coupling, the gap in r²SCAN+rVV10 of a compound of Pb, Bi or Po can be far wider than the real one, as it is in PbTe and Bi₂Te₃.", "With spin–orbit coupling a gap in r²SCAN+rVV10 is usually too narrow, so it needn't be nearer the real one than the gap without."], "caution": "The crystal's structure or ground state is in some doubt; see the notes after the results.", "values": {"sites": {"Cs": {"Vzz_1e21_V_per_m2": 6.02, "asymmetry": 0.0, "isotope": "133Cs", "quadrupole_coupling_size_MHz": 0.499, "highest_NQR_line_MHz": 0.107}, "Tl1": {"Vzz_1e21_V_per_m2": 4.46, "asymmetry": 0.0}, "Tl2": {"Vzz_1e21_V_per_m2": 1.14, "asymmetry": 0.0}, "Bi": {"Vzz_1e21_V_per_m2": -1.08, "asymmetry": 0.0, "Vzz_axis": "along c", "isotope": "209Bi", "quadrupole_coupling_size_MHz": 11.1, "highest_NQR_line_MHz": 1.84}, "Br1": {"Vzz_1e21_V_per_m2": 20.7, "asymmetry": 0.27, "isotope": "79Br", "quadrupole_coupling_size_MHz": 155, "highest_NQR_line_MHz": 78.4}, "Br2": {"Vzz_1e21_V_per_m2": 17.7, "asymmetry": 0.52, "isotope": "79Br", "quadrupole_coupling_size_MHz": 132, "highest_NQR_line_MHz": 68.8}}}, "structure": {"cell": {"a": 8.312, "c": 20.273}, "sites": [["Cs", "3a", 0, 0, 0], ["Tl", "3a", 0, 0, 0.209], ["Tl", "3a", 0, 0, 0.737], ["Bi", "3a", 0, 0, 0.5269], ["Br", "9b", 0.0606, 0.3633, 0.1161], ["Br", "9b", 0.089, 0.7085, 0.2839]], "relaxed_in": "r²SCAN+rVV10", "starting_structure": "a calculated one from the Alexandria database"}, "ground_state": {"method": "r²SCAN+rVV10", "program": "dft", "energy_above_hull_meV_per_atom": 74, "magnetic_order": "none"}, "notes_on_the_results": {"notes": ["By Löwdin's projections, Bi's p orbital along the axis of Vzz holds 0.66 electrons, and the two across it 0.66 each on average. These counts move charge from anions to cations, so they compare only between sites with like neighbours, and to about 0.03 electron. In our tests an imbalance of under 0.2 electron followed the gradient poorly.", "The remaining notes are on the crystal's structure and ground state.", "The crystal's relaxation moved far from the starting structure."]}, "run_times": {"this_property": ["r²SCAN+rVV10 single point with electric field gradients (10 atoms, 98 k-points, 800 eV cutoff): 1.7 min on 4 vCPUs (Intel Xeon).", "r²SCAN+rVV10 single point (10 atoms, 98 k-points): 30 s on 4 vCPUs (Intel Xeon).", "Together these used 8.7 vCPU-minutes."]}}